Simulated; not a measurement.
{"formula": "C12H10MnN2O6", "space_group": "C2/c", "property": "orbital make-up of the electronic states", "method": {"name": "r²SCAN+rVV10, with Löwdin's projections of the states", "program": "our DFT code", "known_error": "In our tests on 61 crystals, our DFT code and VASP agreed within 0.05 eV on a centre and 1 point on a share nine times in ten, but another choice of orbitals often changes a share by 10 to 60% of itself, and typically moves a centre by 0.1 eV, or by 0.3 for an early metal's d and 0.7 for a metal's p."}, "notes": ["Our DFT code projects the states on free atoms' orbitals, made orthogonal by Löwdin's method, and our own script averages over energy, so counts and shares are approximate.", "A shell's centre is the mean energy of the middle 80% of its filled states, over all its element's atoms, and its marks are the means around their 10% and 90% points. Its count includes its share of the bonds, so a formally empty shell has one too.", "Energies are from the valence-band top, and states are counted down to −12 eV. A shell may have gaps between its marks, so its centre is a mean and needn't be a level. Weight in a distant band can pull a mark far out, and the centre too.", "The shares of the highest filled and the lowest empty state are means over any states that are degenerate with them. Those within 0.3 eV can differ, since a flatter band nearby can outweigh that state.", "The rest of the states lies in shells that aren't named, such as most elements' outer s, or in no orbital, as between the atoms. Most metals' empty p shells aren't projected on, so their neighbours' counts and shares take in part of that weight.", "The remaining notes are on the crystal's structure and ground state.", "Without a U, the gap in r²SCAN+rVV10 of a compound with moments on an open d shell can be several times too narrow.", "r²SCAN+rVV10 can choose the wrong magnetic order, or give one to a crystal that really has none."], "caution": "Some of these results are doubtful; see the notes after them.", "structure": {"cell": {"a": 11.337, "b": 7.966, "c": 12.618, "beta": 98.48}, "sites": [["N", "8f", 0.0718, 0.0755, 0.3421], ["H", "8f", 0.1211, 0.3045, 0.0292], ["H", "8f", 0.1601, 0.2188, 0.4637], ["H", "8f", 0.1933, 0.4396, 0.2033], ["H", "8f", 0.2127, 0.028, 0.0865], ["H", "8f", 0.2553, 0.2737, 0.2619], ["Mn", "4e", 0, 0.2964, 0.25], ["C", "8f", 0.0282, 0.3751, 0.6451], ["C", "8f", 0.0292, 0.0756, 0.8066], ["C", "8f", 0.0406, 0.2146, 0.8757], ["C", "8f", 0.1098, 0.1975, 0.9759], ["C", "8f", 0.1327, 0.0919, 0.4403], ["C", "8f", 0.1585, 0.0433, 0.0088], ["O", "8f", 0.0293, 0.4887, 0.3686], ["O", "8f", 0.1392, 0.3621, 0.6712], ["O", "8f", 0.1843, 0.319, 0.2174]], "relaxed_in": "r²SCAN+rVV10", "starting_structure": "a measured one from the Crystallography Open Database"}, "values": {"filled_shells": {"N 2p": {"electrons_per_atom": 3.3, "centre_eV": -5.3, "lower_mark_eV": -9.1, "upper_mark_eV": -2.6}, "H 1s": {"electrons_per_atom": 0.5, "centre_eV": -7.42, "lower_mark_eV": -10.1, "upper_mark_eV": -4.6}, "Mn 3d": {"electrons_per_atom": 5.2, "centre_eV": -1.77, "lower_mark_eV": -4.7, "upper_mark_eV": -0.1}, "C 2p": {"electrons_per_atom": 2.4, "centre_eV": -6.17, "lower_mark_eV": -9.9, "upper_mark_eV": -2.6}, "O 2p": {"electrons_per_atom": 4.8, "centre_eV": -4.83, "lower_mark_eV": -8.8, "upper_mark_eV": -2.2}}, "shares_within_0.3_eV_of_the_valence_band_top_percent": {"Mn 3d": 63, "O 2p": 16, "N 2p": 9, "C 2p": 5, "H 1s": 1, "the rest": 7}, "shares_within_0.3_eV_of_the_conduction_band_bottom_percent": {"C 2p": 70, "N 2p": 20, "O 2p": 3, "Mn 3d": 3, "the rest": 4}, "shares_of_the_highest_filled_state_percent": {"Mn 3d": 58, "N 2p": 14, "O 2p": 11, "C 2p": 8, "H 1s": 1, "the rest": 8}, "shares_of_the_lowest_empty_state_percent": {"C 2p": 72, "N 2p": 19, "O 2p": 3, "Mn 3d": 3, "the rest": 4}}, "ground_state": {"method": "r²SCAN+rVV10", "program": "our DFT code", "energy_above_hull_meV_per_atom": 186, "magnetic_order": "antiferromagnetic"}, "notes_on_the_results": {"notes": ["What a shell has below the lowest energy that is counted, as in the 2s bands of N, O and F, is left out, so its count can be short. That limit may run through a band here, so the marks and centres of H 1s may depend on it.", "The remaining notes are on the crystal's structure and ground state.", "Its volume ends 5% smaller than in the measured structure from which it began. The calculation leaves out thermal and zero-point expansion."]}, "run_times": {"this_property": ["Our DFT code, r²SCAN+rVV10 single point with density of states (124 atoms, 36 k-points, 200-point k-mesh for the density of states, spin-polarised): 23 min on 16 vCPUs (AMD EPYC)."]}}